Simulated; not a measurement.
{"material": "amorphous Hf₉₂Sr₈ oxide", "family": "amorphous high-κ oxides", "design": {"base": "Hf", "second": "Sr", "second_percent": 8, "third": null, "third_percent": 0, "fourth": null, "fourth_percent": 0, "nitrogen": 0}, "nominal_atomic_percent": {"Hf": 31.51, "O": 65.75, "Sr": 2.74}, "method": "One cell of this glass, which learned potentials quenched from the melt and DFT then relaxed. One cell's values scatter about the glass's. Springs kept the hot anions from pairing. So fast a quench leaves more disorder than a real glass has, and the composition may really crystallise or unmix. VASP then calculated the cells in r²SCAN+rVV10 at one k-point, without spin. A cell counts as relaxed if no force is over 0.15 eV/Å. A learned potential proposes how the ions follow a strain or a field, and directions in which it slides are pinned. That can leave one cell's modulus a fifth too high. The moduli are Voigt's averages, an upper bound. Neighbours are counted within 1.32 times the cation's usual distance to its three nearest anions, and their means are over the cations. The mean bond length averages each kind of bond's median. The formation energy is from the elements' crystals and molecules, whose runs had their own cutoff and k-meshes, with no correction. The electrons' responses are plain r²SCAN's. The spectrum is of independent electrons on a finer mesh, with the empty bands raised by HSE06's shift. Tauc's line is fitted where α is 30,000 to 200,000 per cm, and no gap is given where it ends well below the cells' lowest transitions. The index is at 633 nm, from ε∞ in a finite field, with that spectrum's dispersion.", "check_against_measurements": {"summary": "Against measurements on dense films and bulk glasses of oxides and oxynitrides, this method's mean error, and its root-mean-square error in a change, were: density 1% low and 5% (45 cases); Young's modulus 18% low and 21% (29 cases); index 1% high and 3% (34 cases); dielectric constant κ 3% low and 37% (76 cases); Tauc gap 13% low and 23% (31 cases, and 1 with no value). Over amorphous materials of all sorts, they were 1% high and 2% for 50 bond lengths, and 1% high and 13% for 53 coordination numbers. No formation energy or thermal conductivity was compared.", "properties": {"density": {"bar": "met", "least_change_taken_as_resolved": "12%"}, "Young's modulus": {"bar": "missed, with an error in a change of 21% (23% among films), against a bar of 11% and 64% for predicting no change", "least_change_taken_as_resolved": "26%"}, "refractive index": {"bar": "missed, with an error in a change of 4.1% among films, against a bar of 3.5% and 19% for predicting no change", "least_change_taken_as_resolved": "7%"}, "dielectric constant κ": {"bar": "missed, with an error in a change of 37% (45% among films), against a bar of 15% and 90% for predicting no change", "least_change_taken_as_resolved": "57%"}, "Tauc gap": {"bar": "missed, with an error in a change of 23%, against a bar of 9% and 39% for predicting no change", "least_change_taken_as_resolved": "26%"}, "mean bond length": {"bar": "missed, with an error in a change of 2.7% among films, against a bar of 2% and 22% for predicting no change", "least_change_taken_as_resolved": "4%"}, "mean coordination number": {"bar": "missed, with an error in a change of 13% (15% among films), against a bar of 10% and 69% for predicting no change", "least_change_taken_as_resolved": "17%"}}}, "atoms_in_the_cell": {"Hf": 32, "O": 67, "Sr": 3}, "density_g_per_cm3": 8.493, "youngs_modulus_gpa": 117.695, "mean_coordination": 6.143, "mean_bond_length_angstrom": 2.15, "formation_energy_ev_per_atom": -3.678, "static_dielectric_constant": 16.422, "refractive_index": 2.009, "tauc_gap_ev": 5.557, "bulk_modulus_gpa": 100.37, "shear_modulus_gpa": 45.109, "electronic_dielectric_constant": 3.921, "hse06_gap_between_levels_at_gamma_ev": 5.416, "failures": [], "structure_from_the_learned_potential": {"cubic_cell_side_angstrom": 11.161, "positions_angstrom": {"Hf": [[9.896, 7.063, 1.349], [0.231, 9.617, 10.486], [6.794, 0.189, 5.417], [3.228, 1.622, 10.867], [2.915, 4.511, 9.075], [1.529, 10.371, 5.715], [0.78, 3.243, 4.745], [5.927, 3.102, 0.239], [9.467, 10.087, 7.44], [8.14, 3.315, 5.605], [0.92, 3.772, 1.202], [10.177, 0.881, 4.858], [4.275, 6.392, 5.38], [8.917, 2.564, 2.106], [5.622, 0.246, 2.508], [6.892, 8.222, 2.91], [10.611, 4.441, 7.395], [7.618, 6.959, 6.368], [9.815, 8.997, 4.204], [5.55, 8.774, 10.999], [1.153, 1.609, 7.915], [6.262, 0.213, 8.851], [3.01, 10.02, 8.602], [8.923, 7.464, 9.281], [7.082, 5.842, 0.357], [1.091, 6.159, 3.513], [6.411, 5.057, 3.458], [2.285, 7.051, 11.1], [6.459, 3.786, 8.215], [8.423, 10.292, 0.687], [2.503, 9.271, 2.189], [5.108, 6.974, 8.39]], "O": [[6.568, 2.1, 9.546], [6.474, 9.991, 3.966], [5.997, 7.353, 1.179], [7.876, 3.532, 0.65], [5.66, 7.582, 6.422], [2.649, 0.433, 7.079], [6.779, 7.355, 9.953], [1.83, 4.997, 11.024], [8.748, 10.38, 5.574], [8.074, 8.494, 7.688], [1.677, 4.169, 3.171], [10.169, 2.958, 5.883], [10.344, 10.722, 3.457], [4.062, 3.409, 10.678], [10.848, 2.83, 8.533], [6.541, 2.526, 6.512], [7.6, 5.256, 5.275], [6.312, 4.658, 10.075], [0.311, 7.568, 0.11], [9.261, 8.589, 11.008], [8.785, 8.884, 2.252], [10.942, 0.291, 6.868], [8.226, 0.268, 8.169], [4.48, 3.749, 7.968], [10.429, 8.829, 8.73], [3.903, 10.617, 2.395], [4.855, 4.601, 4.712], [2.569, 9.105, 6.888], [2.217, 7.153, 2.032], [1.11, 5.162, 8.334], [6.656, 5.778, 7.801], [3.663, 8.591, 0.468], [9.563, 6.274, 7.687], [6.407, 9.754, 1.477], [5.752, 4.628, 1.612], [5.64, 11.068, 7.004], [5.622, 6.947, 3.839], [1.976, 2.089, 1.086], [6.998, 10.209, 10.323], [8.988, 6.067, 10.848], [1.176, 10.016, 1.016], [5.045, 1.442, 0.937], [7.884, 0.868, 1.714], [4.275, 0.207, 9.653], [8.245, 1.476, 4.726], [10.968, 5.435, 1.913], [9.912, 11.081, 10.811], [3.613, 6.147, 7.301], [1.942, 8.528, 9.569], [10.388, 2.883, 0.745], [1.104, 1.156, 4.849], [4.792, 8.89, 9.001], [1.692, 3.084, 6.564], [11.01, 9.062, 5.874], [0.238, 5.199, 5.32], [10.484, 2.455, 3.439], [5.522, 1.225, 4.233], [2.479, 6.797, 4.797], [1.974, 9.539, 4.053], [8.145, 7.9, 4.655], [10.838, 7.586, 3.225], [3.811, 6.267, 9.867], [1.363, 11.082, 9.386], [7.77, 3.568, 3.451], [2.266, 2.52, 9.306], [8.507, 3.808, 7.639], [7.972, 6.296, 2.271]], "Sr": [[9.148, 2.136, 9.896], [1.136, 7.244, 7.131], [4.11, 2.361, 5.946]]}}, "structure_relaxed_by_dft": {"cubic_cell_side_angstrom": 11.127, "positions_angstrom": {"Hf": [[9.856, 7.035, 1.358], [0.241, 9.587, 10.45], [6.775, 0.204, 5.416], [3.199, 1.601, 10.841], [2.915, 4.497, 9.049], [1.528, 10.335, 5.709], [0.787, 3.23, 4.715], [5.886, 3.086, 0.239], [9.441, 10.038, 7.401], [8.112, 3.307, 5.57], [0.914, 3.756, 1.201], [10.144, 0.883, 4.845], [4.262, 6.383, 5.378], [8.891, 2.575, 2.087], [5.62, 0.251, 2.501], [6.867, 8.203, 2.906], [10.588, 4.419, 7.359], [7.616, 6.931, 6.358], [9.782, 8.977, 4.173], [5.534, 8.749, 10.971], [1.157, 1.597, 7.905], [6.244, 0.211, 8.812], [3.025, 9.989, 8.572], [8.899, 7.436, 9.26], [7.055, 5.804, 0.353], [1.092, 6.139, 3.505], [6.376, 5.05, 3.448], [2.279, 7.027, 11.068], [6.455, 3.765, 8.193], [8.399, 10.26, 0.68], [2.495, 9.24, 2.184], [5.111, 6.941, 8.379]], "O": [[6.558, 2.088, 9.527], [6.468, 9.974, 3.956], [5.973, 7.329, 1.182], [7.84, 3.566, 0.65], [5.648, 7.555, 6.425], [2.657, 0.429, 7.063], [6.759, 7.326, 9.918], [1.827, 4.976, 10.995], [8.723, 10.361, 5.54], [8.047, 8.476, 7.671], [1.693, 4.168, 3.158], [10.139, 2.943, 5.844], [10.305, 10.71, 3.424], [4.042, 3.393, 10.641], [10.805, 2.801, 8.492], [6.531, 2.489, 6.492], [7.566, 5.241, 5.251], [6.262, 4.646, 10.036], [0.298, 7.538, 0.105], [9.219, 8.558, 10.98], [8.76, 8.863, 2.249], [10.919, 0.282, 6.851], [8.193, 0.277, 8.096], [4.476, 3.715, 7.945], [10.405, 8.794, 8.706], [3.909, 10.568, 2.398], [4.829, 4.589, 4.711], [2.572, 9.063, 6.866], [2.215, 7.129, 2.028], [1.094, 5.146, 8.326], [6.66, 5.752, 7.779], [3.645, 8.585, 0.465], [9.532, 6.261, 7.638], [6.399, 9.728, 1.468], [5.711, 4.611, 1.61], [5.588, 11.017, 6.978], [5.59, 6.941, 3.838], [1.969, 2.076, 1.109], [6.983, 10.185, 10.282], [8.963, 6.039, 10.811], [1.151, 9.985, 1.026], [5.005, 1.426, 0.933], [7.848, 0.887, 1.679], [4.272, 0.211, 9.629], [8.221, 1.481, 4.68], [10.917, 5.402, 1.918], [9.877, 11.047, 10.747], [3.603, 6.1, 7.297], [1.943, 8.505, 9.544], [10.352, 2.871, 0.715], [1.112, 1.153, 4.838], [4.791, 8.864, 8.972], [1.673, 3.088, 6.553], [10.958, 9.037, 5.862], [0.239, 5.187, 5.305], [10.463, 2.468, 3.408], [5.504, 1.232, 4.225], [2.463, 6.791, 4.797], [1.961, 9.498, 4.049], [8.123, 7.877, 4.642], [10.809, 7.562, 3.211], [3.809, 6.251, 9.851], [1.384, 11.063, 9.372], [7.743, 3.57, 3.437], [2.247, 2.524, 9.29], [8.486, 3.788, 7.606], [7.938, 6.281, 2.273]], "Sr": [[9.114, 2.13, 9.863], [1.137, 7.21, 7.104], [4.093, 2.347, 5.932]]}}, "run_times": ["melt and quench on the learned potential PET-MAD-S 1.6 (with VASP's single points, to correct its pressure), 6 runs (99 to 102 atoms): 3,470 to 11,429 s each on 4 vCPUs (AMD EPYC, Intel Xeon).", "r²SCAN+rVV10 relaxation in VASP, 6 runs (99 to 102 atoms): 352 to 3,024 s each on 16 vCPUs (AMD EPYC, Intel Xeon).", "r²SCAN response to a field in VASP, 4 runs (99 to 102 atoms): 744 to 2,336 s each on 16 vCPUs (AMD EPYC, Intel Xeon).", "r²SCAN+rVV10 force constants in VASP, 4 runs (99 to 102 atoms): 792 to 1,250 s each on 16 vCPUs (AMD EPYC).", "r²SCAN+rVV10 elastic constants in VASP, 6 runs (99 to 102 atoms): 1,091 to 1,720 s each on 16 vCPUs (AMD EPYC, Intel Xeon).", "HSE06 levels in VASP, 4 runs (99 to 102 atoms): 174 to 356 s each on 16 vCPUs (AMD EPYC).", "r²SCAN optical spectrum in VASP, 4 runs (99 to 102 atoms): 684 to 1,121 s each on 16 vCPUs (AMD EPYC, Intel Xeon)."]}